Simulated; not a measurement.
{"formula": "K6Au2ICl3", "space_group": "C2/m", "property": "Bader charges", "method": {"name": "r²SCAN+rVV10, with Bader's analysis of the density", "program": "our DFT code", "known_error": "In our tests on over 100 crystals, our DFT code's and VASP's mean charges of an element differed by 0.01 e in the median, and by about 0.3 e at most, in perchlorates, where our DFT code's match a calculation with all the electrons."}, "notes": ["A Bader charge is not an oxidation state: in a salt it's usually smaller, and in an alloy it also counts how the atoms share the space.", "Our own script averages the atoms' charges, and gives any maximum of the density on a bond between two like atoms of a non-metal or metalloid to those atoms.", "The values leave out spin–orbit coupling.", "The remaining notes are on the crystal's structure and ground state.", "In our tests on compounds of Rh, Ir, Pd, Pt or Au with oxygen or a halogen, the gap in r²SCAN+rVV10 was typically 30 to 50% narrower than HSE06's, which may itself be too wide."], "structure": {"cell": {"a": 20.103, "b": 4.547, "c": 9.241, "beta": 104.91}, "sites": [["K", "4i", 0.1629, 0, 0.5952], ["K", "4i", 0.1745, 0, 0.0798], ["K", "4i", 0.4973, 0, 0.2704], ["Au", "4i", 0.3311, 0, 0.6599], ["I", "2a", 0, 0, 0], ["Cl", "2c", 0, 0, 0.5], ["Cl", "4i", 0.3345, 0, 0.1656]], "relaxed_in": "r²SCAN+rVV10", "starting_structure": "a calculated one from the Alexandria database"}, "values": {"mean_charges_e": {"K": 0.83, "Au": -0.8, "I": -0.79, "Cl": -0.86}, "mean_basin_volumes_Å3": {"K": 21.8, "Au": 50.2, "I": 56.2, "Cl": 40.3}}, "ground_state": {"method": "r²SCAN+rVV10", "program": "our DFT code", "energy_above_hull_meV_per_atom": 59, "magnetic_order": "none"}, "run_times": {"this_property": ["Our DFT code, r²SCAN+rVV10 single point with Bader charges (12 atoms, 96 k-points): 19 s on 16 vCPUs (Intel Xeon)."]}}